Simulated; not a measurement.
{"formula": "WMo2Te2S4", "space_group": "P3m1", "property": "band gap", "method": {"name": "HSE06, without phonons or spin–orbit coupling, but for the values that name the coupling", "program": "dft", "known_error": "In our tests HSE06 closed several narrow gaps, of up to 0.3 eV, and an optical one of 0.75 eV. A zero can also be false where the real crystal has a lower symmetry."}, "notes": ["The calculation keeps the crystal's symmetry, so it could miss a gap that needs orbitals or charges to order, or atoms to pair."], "caution": "The crystal's structure or ground state is in some doubt; see the notes after the results.", "values": {"band_gap_eV": 0.0, "band_gap_with_spin_orbit_eV": 0.0}, "structure": {"cell": {"a": 3.279, "c": 20.237}, "sites": [["W", "1a", 0, 0, 0], ["Mo", "1a", 0, 0, 0.364], ["Mo", "1b", "1/3", "2/3", 0.6963], ["Te", "1b", "1/3", "2/3", 0.27], ["Te", "1b", "1/3", "2/3", 0.458], ["S", "1a", 0, 0, 0.621], ["S", "1a", 0, 0, 0.7714], ["S", "1b", "1/3", "2/3", 0.0755], ["S", "1b", "1/3", "2/3", 0.9245]], "relaxed_in": "r²SCAN+rVV10", "starting_structure": "a calculated one from the Alexandria database"}, "ground_state": {"method": "r²SCAN+rVV10", "program": "dft", "energy_above_hull_meV_per_atom": 86, "band_gap_eV": 0.0, "band_gap_with_spin_orbit_eV": 0.0, "magnetic_order": "none"}, "notes_on_the_results": {"notes": ["The bands touch, cross or nearly do, so any gap is under 0.05 eV.", "The band edges aren't followed once the gap has closed, so how far the bands overlap or have crossed is unknown.", "When HSE06 is made self-consistent with spin–orbit coupling, any gap is still under 0.05 eV.", "The remaining notes are on the crystal's structure and ground state.", "The ground state's bands, in r²SCAN+rVV10, touch or overlap only slightly, and that functional can close a real gap."]}, "run_times": {"this_property": ["HSE06 single point with band energies (9 atoms, 144 k-points, bands at 4 k-points): 65 s on 16 vCPUs (Intel Xeon).", "HSE06 single point (9 atoms, 144 k-points): 34 s on 16 vCPUs (Intel Xeon).", "HSE06+SOC single point with band energies (9 atoms, 144 k-points, bands at 2 k-points): 7.6 min on 32 vCPUs (Intel Xeon).", "Together these used 4.5 vCPU-hours."]}}